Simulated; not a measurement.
{"formula": "VFe14Al", "space_group": "Cmmm", "property": "relaxed structure and formation energy", "method": {"name": "r²SCAN", "program": "dft", "known_error": "On magnetic metals in our tests, it missed measured formation enthalpies by 0.08 eV per atom and volumes by 2% on average. Its competing phases and elements may have used any of our builds. Put on one zero, their energies agreed within 0.13 meV per atom in nine of ten, but about one magnetic run in fifty ended in another state."}, "notes": ["A learned potential took the relaxation's first steps, and DFT finished it. No distortion of lower symmetry was looked for, except any that an order of spins or orbitals brings, so the crystal may be unstable against one.", "The hull is built from a list of measured and predicted phases of these elements, in the same method. Most of those were relaxed by a learned potential and then loosely by DFT, which in a few left the potential's cell as it was.", "In our tests the cohesive energies of 22 transition metals missed by 0.4 eV per atom on average, and a compound carries its elements' errors in proportion.", "The states at the Fermi level are averaged over about 0.1 eV.", "A label such as Fe1 counts that element's sites, in the structure's order.", "The formation energy is relative to bcc V, ferromagnetic bcc Fe and fcc Al.", "Our list of phases has no other structure of this formula, so none was compared.", "r²SCAN puts the magnetic metals Cr, Fe and Co too low in energy beside many of their compounds, so one that has been made can seem unstable, most of all where that element is among its competing phases. In our tests, the formation energies of CoSb, Co₂P, Zr₂Co, HfCo₂, FeGe, FeSi and Cr₃Si lay about 0.1 to 0.2 eV per atom above measured ones, but those of Pt's alloys with Cr or Fe (CrPt₃, FePt, FePt₃ and Fe₃Pt) lay about as far below.", "r²SCAN can give a metal moments that are too large, or that the real one lacks, and can choose the wrong order."], "structure": {"cell": {"a": 5.844, "b": 8.076, "c": 8.076}, "sites": [["V", "2a", 0, 0, 0], ["Fe", "2c", 0.5, 0, 0.5], ["Fe", "2d", 0, 0, 0.5], ["Fe", "4e", 0.25, 0.25, 0], ["Fe", "4f", 0.25, 0.25, 0.5], ["Fe", "8n", 0, 0.254, 0.2489], ["Fe", "8o", 0.2456, 0, 0.2543], ["Al", "2b", 0.5, 0, 0]], "relaxed_in": "r²SCAN", "before_relaxation": {"source": "a calculated one from the Alexandria database", "space_group": "Cmmm", "cell": {"a": 5.749, "b": 8.042, "c": 8.044}, "sites": [["V", "2a", 0, 0, 0], ["Fe", "2c", 0.5, 0, 0.5], ["Fe", "2d", 0, 0, 0.5], ["Fe", "4e", 0.25, 0.25, 0], ["Fe", "4f", 0.25, 0.25, 0.5], ["Fe", "8n", 0, 0.2531, 0.2492], ["Fe", "8o", 0.2467, 0, 0.2533], ["Al", "2b", 0.5, 0, 0]]}}, "values": {"formation_energy_eV_per_atom": -0.076, "energy_above_hull_meV_per_atom": 16, "cohesive_energy_eV_per_atom": 4.67, "band_gap_eV": 0.0, "states_at_fermi_level_per_eV_per_atom": 0.54, "unenhanced_sommerfeld_coefficient_mJ_per_K2_per_mol_of_atoms": 1.26, "density_g_per_cm3": 7.49, "volume_Å3_per_atom": 11.91, "magnetic_order": "ferrimagnetic", "kind_of_order_is_decided_in_this_method": true, "net_moment_μB_per_formula_unit": 33.67, "dimensions_of_bonding": 3, "is_polar": false, "nearest_neighbours_Å": {"Fe–Fe": 2.45, "Fe–Al": 2.49, "V–Fe": 2.49}, "neighbours": {"V": "12 Fe (4 at 2.49, 4 at 2.51 and 4 at 2.87 Å) and 2 Al at 2.92 Å", "Fe1, Fe2 and Fe4": "14 Fe (8 at 2.45 to 2.50 and 6 at 2.83 to 2.92 Å)", "Fe3": "10 Fe (4 at 2.49, 4 at 2.88 and 2 at 2.92 Å), 2 V at 2.49 Å and 2 Al at 2.49 Å", "Fe5": "12 Fe (8 at 2.48 to 2.50 and 4 at 2.84 to 2.92 Å), 1 Al at 2.83 Å and 1 V at 2.87 Å", "Fe6": "11 Fe (6 at 2.45 to 2.50 and 5 at 2.83 to 2.88 Å), 1 V at 2.51 Å and 1 Al at 2.54 Å", "Al": "12 Fe (4 at 2.49, 4 at 2.54 and 4 at 2.83 Å) and 2 V at 2.92 Å"}, "lowest_mixture_of_other_formulas": [{"formula": "VFe7", "space_group": "I4/mmm", "share_of_atoms": 0.5, "formation_energy_eV_per_atom": -0.08, "structure_is_from": "our own calculations"}, {"formula": "Fe5Al", "space_group": "C2/m", "share_of_atoms": 0.375, "formation_energy_eV_per_atom": -0.138, "structure_is_by_analogy": true}, {"formula": "Fe", "share_of_atoms": 0.125}], "energy_above_that_mixture_meV_per_atom": 16}, "notes_on_the_results": {"notes": ["The relaxed crystal is itself among the listed phases, one from Alexandria."]}, "run_times": {"relaxation_and_ground_state": ["The learned potential PET-OMat, first guess at the structure, which DFT may not use (16 atoms): 9 s on 4 vCPUs (Intel Xeon).", "r²SCAN single point, 11 runs (16 atoms, spin-polarised): from 96 s (48 k-points) to 9.7 min (256 k-points, light settings) on 4 vCPUs, summing to 42 min.", "r²SCAN single point, 30 runs (16 atoms, 256 k-points, spin-polarised, light settings): 33 s to 6.3 min each on 16 vCPUs, summing to 66 min.", "r²SCAN single point, 3 runs (16 atoms, 256 k-points, spin-polarised, light settings): 19 s to 2.8 min each on one H100 GPU, summing to 3.4 min.", "r²SCAN single point, 6 runs (16 atoms, 256 k-points, spin-polarised, light settings): 3.0 to 5.8 min each on 32 vCPUs, summing to 22 min.", "r²SCAN relaxation, 4 runs (16 atoms, spin-polarised): from 34 s (240 k-points, 6 steps) to 67 s (1,152 k-points, 5 steps) on 16 vCPUs (AMD EPYC), summing to 2.9 min.", "r²SCAN single point, 11 runs (16 atoms, 256 k-points, light settings): from 12 s to 2.2 min (spin-polarised) on 4 vCPUs, summing to 14 min.", "r²SCAN single point, 29 runs (spin-polarised): from 12 s (16 atoms, 256 k-points, light settings) to 70 s (16 atoms, 1,152 k-points) on 16 vCPUs, summing to 15 min.", "r²SCAN single point, 2 runs (16 atoms, spin-polarised): 4 s (256 k-points, light settings) and 4 s (1,152 k-points) on one H100 GPU.", "r²SCAN single point, with its SCF unconverged, 2 runs (16 atoms, 256 k-points, spin-polarised, light settings): 6.9 to 15 min each on 4 vCPUs.", "r²SCAN single point, with its SCF unconverged, 5 runs (16 atoms, 256 k-points, spin-polarised, light settings): 3.0 to 7.5 min each on 16 vCPUs (AMD EPYC), summing to 22 min.", "r²SCAN single point with band energies (16 atoms, 1,152 k-points, bands at 193 k-points, spin-polarised): 77 s on 16 vCPUs (AMD EPYC).", "Together these used 45 vCPU-hours and 3.6 min of an H100."]}}